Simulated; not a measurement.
{"material": "amorphous SiO₂/largely crystalline HfO₂ with an oxide layer of 50% Ga and 50% Nb", "family": "dipole layers between amorphous silica and largely crystalline hafnia", "design": {"dopant": "Ga", "codopant": "Nb", "share": 50}, "added_cations_1e14_per_cm2": {"Ga": 3.63, "Nb": 3.63}, "method": "Learned potentials made this structure. NEP89 quenched the two films, and PET-MAD relaxed them, and then, with every mass set to 25 u, melted the middle of the stack at 5000 K, held it at 3200 K for 4.5 ps, cooled it to 1400 K in 9 ps and then to 100 K, and relaxed it. r²SCAN at 500 eV (PAW, Γ point, dipole correction) then relaxed it for up to 12 steps, towards 0.12 eV/Å. Atoms tagged 0 stayed where the potentials put them, and those tagged 2 moved as one body. The undoped stacks' and crystalline oxides' values were calculated beforehand in the DFT code, with the same PAW files. A threshold shift is the vacuum step of a blank, which is the same stack with a layer of HfO₂, less this stack's.", "check_against_measurements": "This method missed its check: for six elements, differences between mean shifts were 0.32 V off, where 0.25 was allowed and predicting no change gives 0.44. That supports a large change's direction, and not its size. The other quantities are unchecked. No measured shift was compared for Ga. No measured shift was compared for Nb.", "limits": "There is no silicon channel, gate metal or fixed charge, and the layer was put at the interface by hand. The potentials have no explicit long-range electrostatics. PET-MAD's energies favour large dipoles more than r²SCAN's do, so it probably exaggerates differences between layers. The slab's free faces can set its gap. The melt's height is fixed by an assumed volume for each oxide, which the added thickness mostly repeats.", "note": "This is one small glass. Its step scatters from glass to glass by 0.6 to 1.2 V, depending on the layer, so only the mean of many is a prediction. A state's shares are as the DFT code divides it among the atoms, and another division would give other shares.", "zero_of_the_shifts": "The blank only adds HfO₂ to HfO₂, which should shift nothing, yet its vacuum step lies 0.26 ± 0.05 V from that of the stack with no layer, for an unknown cause. So the zero of these shifts is unsure by about that much, and those from the blank were mostly more negative than the measured ones. This layer's mean shift is negative from the blank and positive from the stack with no layer, so the calculation doesn't show which way it moves a threshold.", "threshold_shift_of_all_cells_V": {"mean": -0.053, "standard_error": 0.07, "cells": 127, "mean_from_the_stack_with_no_layer": 0.209}, "r2SCAN": {"vacuum_step_hafnia_less_silica_eV": -1.387, "slab_gap_eV": 3.526, "highest_filled_state_shares": {"Si": 0.0, "O": 0.95, "Hf": 0.05, "Nb": 0.0, "Ga": 0.0}, "lowest_empty_state_shares": {"Si": 0.01, "O": 0.29, "Hf": 0.09, "Nb": 0.6, "Ga": 0.01}, "threshold_shift_V": -0.635, "largest_force_left_eV_per_angstrom": 0.095, "dopants": {"Ga": {"effective_coordination_number": 4.21, "oxygen_bond_angstrom": 1.868, "share_of_its_oxygens_on_Si": 0.18, "share_of_its_oxygens_on_Hf": 0.71}, "Nb": {"effective_coordination_number": 4.65, "oxygen_bond_angstrom": 1.912, "share_of_its_oxygens_on_Si": 0.21, "share_of_its_oxygens_on_Hf": 0.63}}, "Si_O_Si_bridges": 43, "oxygens_on_one_Si": 10, "O_O_bonds": 0}, "structure_from_the_learned_potentials": {"cell_angstrom": [10.5, 10.5, 29.0], "elements": "Si O Si O Si O Si Si O O O Si O Si O O O Si O O O O Si O Si O O O O Si O O O O O O Si Si Si Si Si O O O O O Si O O O O O O O O O Si O O O Si Si O O O Si O Si O O Si Si O O Hf Hf O O Hf O Hf O O O O Hf Hf O Hf O Hf O O Hf O O O O O Hf O Hf O O O O Hf O O O O Hf O O Hf O O Hf Hf O O Hf O Hf Hf O Hf O O O Hf O O O Hf O O O O O O Hf Hf O O O O Nb O Ga Ga Nb Nb O O O O Nb O O O O Ga O O O O Ga", "tags": "010100001111110111111101100110010010111010000111100000100001010011010010121221122121122112221112211121211111221211112211122212121221221222121222111111111111111111111111", "positions_angstrom": [[3.743, 9.258, 7.244], [5.395, 4.648, 10.266], [0.996, 9.025, 6.402], [4.294, 2.446, 11.123], [5.669, 6.847, 7.41], [3.729, 0.395, 7.457], [1.188, 6.043, 6.083], [9.689, 3.949, 5.851], [6.912, 6.12, 18.577], [1.16, 8.114, 12.788], [9.089, 2.343, 12.508], [8.627, 0.328, 8.927], [1.734, 6.879, 9.94], [1.73, 5.293, 10.411], [6.398, 7.084, 8.835], [4.983, 6.84, 11.913], [0.911, 4.746, 16.994], [5.613, 5.328, 11.729], [0.311, 4.666, 9.891], [8.366, 9.131, 8.715], [1.684, 5.07, 12.034], [3.976, 1.806, 13.7], [3.985, 4.706, 6.204], [8.111, 10.379, 12.784], [2.482, 1.114, 13.675], [5.349, 4.508, 5.278], [6.988, 3.467, 7.112], [8.957, 0.614, 10.451], [2.583, 10.328, 12.696], [10.188, 5.199, 8.517], [9.614, 4.097, 7.479], [0.076, 0.052, 12.389], [8.946, 6.193, 8.802], [3.477, 3.138, 6.443], [5.376, 9.568, 12.946], [4.702, 2.614, 8.524], [4.876, 2.666, 12.635], [7.922, 6.893, 12.248], [4.307, 3.492, 9.857], [4.295, 1.884, 7.14], [9.197, 0.809, 12.024], [2.595, 9.152, 6.095], [4.532, 5.652, 7.455], [8.241, 4.316, 5.146], [0.747, 9.041, 8.013], [2.9, 4.334, 9.779], [0.107, 7.395, 13.777], [4.946, 4.298, 12.824], [0.588, 6.034, 14.54], [8.18, 1.117, 6.108], [0.695, 7.567, 5.736], [9.844, 1.242, 8.117], [0.072, 10.287, 5.914], [0.232, 5.026, 5.265], [1.435, 9.378, 10.483], [2.716, 5.594, 5.679], [6.854, 4.629, 5.961], [5.634, 1.477, 6.328], [7.288, 1.22, 8.519], [7.952, 8.629, 18.036], [9.772, 1.103, 6.466], [5.375, 7.96, 13.076], [5.046, 8.304, 6.907], [3.22, 8.6, 8.637], [8.007, 7.67, 10.829], [7.974, 7.537, 9.213], [6.85, 6.189, 6.47], [1.733, 8.394, 9.247], [0.929, 5.877, 7.694], [10.278, 2.436, 5.668], [1.302, 9.566, 12.073], [7.044, 1.832, 7.022], [7.661, 4.63, 14.889], [3.082, 3.026, 21.841], [6.664, 0.258, 13.904], [1.833, 6.518, 23.428], [5.936, 4.773, 23.851], [4.458, 9.055, 17.355], [4.299, 0.326, 18.318], [0.686, 4.769, 23.854], [1.833, 3.02, 23.427], [9.305, 4.829, 20.181], [8.331, 3.02, 21.842], [3.078, 3.281, 18.066], [2.24, 10.496, 18.008], [9.745, 8.268, 22.323], [7.083, 3.021, 23.428], [4.151, 1.808, 19.856], [5.012, 3.512, 18.942], [0.688, 8.269, 23.848], [4.495, 8.272, 22.323], [5.61, 10.022, 22.038], [10.025, 3.694, 14.543], [7.162, 2.335, 16.997], [9.635, 8.607, 20.096], [0.688, 1.271, 23.85], [8.33, 6.524, 21.841], [9.82, 6.378, 18.122], [0.285, 3.067, 19.008], [6.825, 5.55, 16.545], [3.129, 4.774, 23.8], [5.743, 7.95, 18.639], [0.359, 6.517, 22.038], [9.429, 0.97, 20.248], [4.398, 7.998, 20.222], [3.871, 6.676, 18.198], [7.916, 9.969, 19.698], [1.734, 8.13, 19.615], [0.361, 3.021, 22.037], [3.079, 10.02, 21.84], [7.229, 5.434, 11.971], [9.746, 4.769, 22.324], [4.374, 4.859, 20.205], [3.575, 5.666, 15.953], [9.74, 5.169, 15.994], [4.378, 7.695, 14.313], [8.38, 1.274, 23.799], [1.832, 10.019, 23.425], [8.502, 6.773, 19.645], [7.609, 1.791, 15.141], [5.314, 1.526, 17.214], [9.746, 1.271, 22.324], [5.937, 1.271, 23.853], [7.081, 6.522, 23.426], [8.822, 2.791, 19.575], [3.13, 8.271, 23.798], [2.138, 2.822, 19.907], [3.13, 1.273, 23.793], [7.074, 8.14, 20.244], [8.377, 4.772, 23.796], [4.495, 4.772, 22.324], [1.517, 1.035, 20.236], [8.381, 8.271, 23.8], [8.33, 10.022, 21.842], [0.777, 9.915, 19.398], [5.609, 3.021, 22.039], [3.08, 6.521, 21.841], [5.938, 8.274, 23.85], [5.71, 4.01, 17.071], [0.357, 10.02, 22.038], [10.361, 9.692, 17.341], [4.498, 1.271, 22.322], [7.084, 10.021, 23.429], [5.609, 6.523, 22.036], [9.389, 6.808, 12.865], [5.945, 10.083, 19.191], [8.177, 1.143, 18.198], [3.851, 7.471, 16.107], [1.941, 0.717, 15.136], [2.626, 4.277, 16.603], [0.281, 4.963, 18.794], [1.144, 3.994, 13.561], [8.832, 8.729, 16.313], [7.521, 9.669, 15.486], [6.363, 2.102, 12.949], [5.836, 7.229, 16.532], [6.96, 7.616, 13.342], [2.935, 6.736, 19.793], [8.52, 3.968, 17.284], [10.136, 8.519, 14.863], [8.505, 6.829, 16.006], [1.79, 5.1, 19.851], [8.158, 3.115, 13.9], [1.535, 2.267, 12.939], [2.361, 3.762, 14.843], [2.194, 8.297, 16.038], [6.869, 3.03, 19.288], [1.501, 9.95, 16.366]]}, "structure_after_r2SCAN": {"cell_angstrom": [10.5, 10.5, 29.0], "elements": "Si O Si O Si O Si Si O O O Si O Si O O O Si O O O O Si O Si O O O O Si O O O O O O Si Si Si Si Si O O O O O Si O O O O O O O O O Si O O O Si Si O O O Si O Si O O Si Si O O Hf Hf O O Hf O Hf O O O O Hf Hf O Hf O Hf O O Hf O O O O O Hf O Hf O O O O Hf O O O O Hf O O Hf O O Hf Hf O O Hf O Hf Hf O Hf O O O Hf O O O Hf O O O O O O Hf Hf O O O O Nb O Ga Ga Nb Nb O O O O Nb O O O O Ga O O O O Ga", "tags": "010100001111110111111101100110010010111010000111100000100001010011010010121221122121122112221112211121211111221211112211122212121221221222121222111111111111111111111111", "positions_angstrom": [[3.743, 9.258, 7.244], [5.426, 4.64, 10.215], [0.996, 9.025, 6.402], [4.312, 2.462, 11.101], [5.669, 6.847, 7.41], [3.729, 0.395, 7.457], [1.188, 6.043, 6.083], [9.689, 3.949, 5.851], [6.988, 6.093, 18.449], [1.258, 8.079, 12.736], [9.174, 2.306, 12.429], [8.629, 0.312, 8.905], [1.74, 6.881, 9.917], [1.758, 5.295, 10.37], [6.398, 7.084, 8.835], [5.061, 6.832, 11.831], [0.996, 4.675, 16.879], [5.683, 5.32, 11.665], [0.328, 4.663, 9.881], [8.355, 9.127, 8.654], [1.753, 5.064, 11.982], [4.073, 1.779, 13.654], [3.985, 4.706, 6.204], [8.173, 10.351, 12.738], [2.573, 1.098, 13.603], [5.349, 4.508, 5.278], [6.988, 3.467, 7.112], [9.02, 0.534, 10.419], [2.673, 10.3, 12.637], [10.188, 5.199, 8.517], [9.614, 4.097, 7.479], [0.145, 0.016, 12.395], [8.946, 6.193, 8.802], [3.477, 3.138, 6.443], [5.47, 9.549, 12.822], [4.702, 2.614, 8.524], [4.951, 2.665, 12.587], [7.979, 6.885, 12.188], [4.317, 3.502, 9.837], [4.295, 1.884, 7.14], [9.275, 0.76, 11.983], [2.595, 9.152, 6.095], [4.532, 5.652, 7.455], [8.241, 4.316, 5.146], [0.747, 9.041, 8.013], [2.919, 4.347, 9.717], [0.177, 7.361, 13.692], [5.034, 4.297, 12.779], [0.637, 5.996, 14.455], [8.18, 1.117, 6.108], [0.695, 7.567, 5.736], [9.844, 1.242, 8.117], [0.072, 10.287, 5.914], [0.232, 5.026, 5.265], [1.45, 9.39, 10.456], [2.716, 5.594, 5.679], [6.854, 4.629, 5.961], [5.634, 1.477, 6.328], [7.288, 1.22, 8.519], [8.012, 8.571, 17.924], [9.772, 1.103, 6.466], [5.444, 7.948, 12.994], [5.046, 8.304, 6.907], [3.22, 8.6, 8.637], [8.028, 7.713, 10.796], [7.977, 7.545, 9.189], [6.85, 6.189, 6.47], [1.736, 8.394, 9.238], [0.929, 5.877, 7.694], [10.278, 2.436, 5.668], [1.374, 9.545, 12.05], [7.044, 1.832, 7.022], [7.766, 4.609, 14.779], [3.167, 2.988, 21.713], [6.715, 0.248, 13.824], [1.918, 6.48, 23.3], [6.022, 4.734, 23.724], [4.524, 9.025, 17.248], [4.387, 0.297, 18.201], [0.772, 4.731, 23.726], [1.919, 2.982, 23.3], [9.392, 4.795, 20.053], [8.417, 2.982, 21.714], [3.177, 3.227, 17.937], [2.309, 10.479, 17.926], [9.83, 8.23, 22.196], [7.169, 2.982, 23.3], [4.249, 1.777, 19.732], [5.102, 3.49, 18.821], [0.774, 8.231, 23.72], [4.581, 8.234, 22.195], [5.696, 9.984, 21.91], [10.122, 3.634, 14.472], [7.237, 2.296, 16.887], [9.717, 8.575, 19.964], [0.774, 1.233, 23.723], [8.416, 6.485, 21.713], [9.913, 6.332, 17.995], [0.375, 3.021, 18.902], [6.889, 5.535, 16.422], [3.215, 4.736, 23.672], [5.818, 7.926, 18.52], [0.444, 6.479, 21.91], [9.529, 0.924, 20.111], [4.488, 7.94, 20.1], [3.91, 6.64, 18.069], [7.998, 9.93, 19.576], [1.814, 8.103, 19.534], [0.446, 2.983, 21.909], [3.165, 9.982, 21.712], [7.303, 5.426, 11.876], [9.831, 4.73, 22.197], [4.448, 4.825, 20.078], [3.638, 5.642, 15.836], [9.816, 5.136, 15.908], [4.426, 7.709, 14.213], [8.466, 1.236, 23.671], [1.917, 9.981, 23.297], [8.582, 6.742, 19.514], [7.696, 1.764, 15.039], [5.397, 1.462, 17.069], [9.831, 1.233, 22.196], [6.023, 1.232, 23.725], [7.167, 6.483, 23.299], [8.908, 2.75, 19.439], [3.216, 8.232, 23.67], [2.232, 2.785, 19.789], [3.215, 1.234, 23.665], [7.159, 8.101, 20.129], [8.463, 4.734, 23.668], [4.581, 4.734, 22.196], [1.613, 1.011, 20.162], [8.466, 8.233, 23.672], [8.415, 9.984, 21.714], [0.86, 9.9, 19.323], [5.695, 2.983, 21.911], [3.166, 6.483, 21.713], [6.024, 8.235, 23.722], [5.805, 3.972, 16.948], [0.442, 9.982, 21.91], [10.422, 9.668, 17.234], [4.583, 1.232, 22.194], [7.169, 9.983, 23.301], [5.695, 6.485, 21.908], [9.465, 6.798, 12.759], [6.02, 10.049, 19.086], [8.237, 1.095, 18.082], [3.9, 7.448, 16.003], [2.015, 0.708, 15.06], [2.716, 4.234, 16.486], [0.364, 4.91, 18.671], [1.224, 3.944, 13.477], [8.903, 8.707, 16.212], [7.583, 9.647, 15.395], [6.444, 2.098, 12.856], [5.884, 7.195, 16.409], [7.016, 7.567, 13.308], [3.004, 6.693, 19.675], [8.609, 3.911, 17.189], [10.19, 8.491, 14.761], [8.579, 6.802, 15.91], [1.864, 5.057, 19.738], [8.261, 3.084, 13.818], [1.639, 2.233, 12.833], [2.47, 3.73, 14.727], [2.246, 8.284, 15.957], [6.95, 2.979, 19.156], [1.564, 9.939, 16.285]]}, "run_times": ["melt and quench of 2 cells with the learned potential PET-MAD, 64 runs (168 atoms): 3,096 to 5,842 s each on 4 vCPUs (AMD EPYC, Intel Xeon).", "r²SCAN relaxation, 127 runs (168 atoms): 116 to 860 s each on 16 vCPUs (AMD EPYC, Intel Xeon).", "HSE06 single point, 4 runs (168 atoms): 423 to 811 s each on 16 vCPUs (AMD EPYC, Intel Xeon)."]}